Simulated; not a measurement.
{"formula": "Ag2FeSnSe4", "space_group": "Pmn2_1", "property": "Mössbauer parameters", "of": {"nucleus": "119Sn"}, "method": {"name": "r²SCAN+rVV10", "program": "dft", "known_error": "In our tests its isomer shifts missed 27 measured ones by 0.12 mm/s on average, and its splittings were typically a quarter off, and too large for tin(II)."}, "notes": ["The parameters are for atoms at rest. Velocities are for the γ ray of 23.87 keV. The splitting has the sign of eQVzz, for the excited level's tabulated quadrupole moment Q of −132 mb (Stone, IAEA, INDC(NDS)-0833, 2021).", "The hyperfine field rests on the calculated magnetic order, leaves out its orbital and dipolar parts, and isn't given as a value. At Sb in Pd₂MnSb it was 15% too large (Phys. Rev. C 13, OSTI 7362589).", "The isomer shift is against CaSnO₃ or SnO₂, from the density at the nucleus by a straight line that is fitted to the measured shifts of 27 sites. How well it ranks similar crystals hasn't been tested.", "Spin–orbit coupling is left out, which can move the gradients at and beside Sn. In our tests it moved some heavy elements' by next to nothing, and Bi's in Bi₂Se₃ by over half.", "The gradients are those of the magnetic state, whose order, uneven filling of the orbitals or slight distortion can give a site a gradient or an asymmetry that the structure's symmetry forbids.", "The remaining notes are on the crystal's structure and ground state.", "r²SCAN+rVV10 can choose the wrong magnetic order, or give one to a crystal that really has none."], "caution": "The crystal's structure or ground state is in some doubt; see the notes after the results.", "values": {"sites": {"Sn": {"isomer_shift_mm_per_s": 1.89, "quadrupole_splitting_mm_per_s": -0.16, "Vzz_1e21_V_per_m2": 1.81, "asymmetry": 0.45, "Vzz_axis": "at 56° to its shortest bond (to Se)", "contact_hyperfine_field_T": null}}}, "structure": {"cell": {"a": 8.157, "b": 7.322, "c": 6.925}, "sites": [["Ag", "4b", 0.2475, 0.1789, 0], ["Fe", "2a", 0, 0.3353, 0.4763], ["Sn", "2a", 0, 0.6601, 0.9833], ["Se", "2a", 0, 0.3426, 0.8276], ["Se", "2a", 0, 0.6421, 0.3548], ["Se", "4b", 0.2411, 0.1638, 0.3758]], "relaxed_in": "r²SCAN+rVV10", "starting_structure": "a calculated one from the Materials Cloud three-dimensional crystals database, as copied in the data set Massive Atomic Diversity"}, "ground_state": {"method": "r²SCAN+rVV10", "program": "dft", "energy_above_hull_meV_per_atom": 46, "magnetic_order": "antiferromagnetic"}, "notes_on_the_results": {"notes": ["At Sn the calculation gives a contact hyperfine field of size 51.7 T.", "By Löwdin's projections, Sn's valence shell holds 1.34 s and 2.01 p electrons, of which the p orbital along the axis of Vzz holds 0.65 electrons, and the two across it 0.68 each on average. These counts move charge from anions to cations, so they compare only between sites with like neighbours, and to about 0.03 electron. In our tests an imbalance of under 0.2 electron followed the gradient poorly. In a few test crystals an s electron was worth about +3.6 mm/s of shift, and a p electron −0.4.", "The remaining notes are on the crystal's structure and ground state.", "Calculated moments can open a gap as narrow as this crystal's in one that is really a metal, as r²SCAN's do in TaSe₂, though a real gap may also be wider."]}, "run_times": {"this_property": ["r²SCAN+rVV10 single point with electric field gradients (32 atoms, 48 k-points, spin-polarised): 1.7 min on 16 vCPUs (AMD EPYC).", "r²SCAN+rVV10 single point (32 atoms, 48 k-points, spin-polarised): 89 s on 16 vCPUs (AMD EPYC).", "Together these used 50 vCPU-minutes."]}}